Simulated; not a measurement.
{"formula": "KPbMnBr5", "space_group": "C2/c", "property": "relaxed structure and formation energy", "method": {"name": "r²SCAN+U+rVV10 (U = 1.7 eV on Mn)", "program": "dft", "known_error": "On oxides and halides with a U in our tests, it missed measured formation enthalpies by 0.03 eV per atom and volumes by 2% on average. Its competing phases and elements may have used any of our builds. Put on one zero, their energies agreed within 0.13 meV per atom in nine of ten, but about one magnetic run in fifty ended in another state."}, "notes": ["A learned potential took the relaxation's first steps, and DFT finished it. No distortion of lower symmetry was looked for, except any that an order of spins or orbitals brings, so the crystal may be unstable against one.", "The values with spin–orbit coupling rest on a further run, with no atom moved and the spins started along c. All the others leave it out. In our tests on four compounds of Pb, formation energies lay 0.12 eV per atom below measured enthalpies on average without the coupling, and 0.03 below with it.", "The hull is built from a list of measured and predicted phases of these elements, in the same method. Most of those were relaxed by a learned potential and then loosely by DFT, which in a few left the potential's cell as it was.", "The energies of the metals with a U, and of O₂, F₂ and Cl₂, each have a shift that is fitted to measured formation enthalpies.", "A label such as Br1 counts that element's sites, in the structure's order.", "The formation energy is relative to bcc K, fcc Pb, Mn's fitted energy and solid Br₂.", "Our list of phases has no other structure of this formula, so none was compared.", "In our tests on five chlorides and bromides, the gap in r²SCAN with a U was up to 1.5 eV too narrow.", "With spin–orbit coupling a gap in r²SCAN+U+rVV10 is usually too narrow, so it needn't be nearer the real one than the gap without.", "r²SCAN+U+rVV10 can choose the wrong magnetic order, or give one to a crystal that really has none."], "values": {"formation_energy_eV_per_atom": -1.308, "energy_above_hull_meV_per_atom": 74, "band_gap_eV": 3.64, "gap_is_direct": false, "least_direct_gap_eV": 3.72, "density_g_per_cm3": 4.08, "volume_Å3_per_atom": 35.64, "magnetic_order": "antiferromagnetic", "kind_of_order_is_decided_in_this_method": true, "net_moment_μB_per_formula_unit": 0.0, "formation_energy_with_spin_orbit_eV_per_atom": -1.27, "band_gap_with_spin_orbit_eV": 2.95, "dimensions_of_bonding": 3, "is_polar": false, "nearest_neighbours_Å": {"Mn–Br": 2.5, "Pb–Br": 2.92, "K–Br": 3.2}, "neighbours": {"K": "9 Br (5 at 3.20 to 3.35 and 4 at 4.10 to 4.12 Å) and 1 Mn at 4.14 Å", "Pb": "6 Br (2 at 2.92, 2 at 3.04 and 2 at 3.07 Å) [PbBr₆ octahedron, angles 81 to 99°]", "Mn": "4 Br (2 at 2.50 and 2 at 2.53 Å) [MnBr₄ tetrahedron, angles 103 to 116°]", "Br1": "2 Pb at 2.92 Å and 1 K at 3.20 Å", "Br2": "1 Mn at 2.50 Å, 1 Pb at 3.04 Å and 2 K at 3.26 and 4.12 Å", "Br3": "1 Mn at 2.53 Å, 1 Pb at 3.07 Å and 2 K at 3.35 and 4.10 Å"}, "lowest_mixture_of_other_formulas": [{"formula": "KPb2Br5", "space_group": "P2_1/c", "share_of_atoms": 0.5, "formation_energy_eV_per_atom": -1.308, "structure_is_from": "the Materials Project"}, {"formula": "KMnBr3", "space_group": "Pnma", "share_of_atoms": 0.312, "formation_energy_eV_per_atom": -1.572, "structure_is_from": "the Materials Project"}, {"formula": "MnBr2", "space_group": "P-3m1", "share_of_atoms": 0.188, "formation_energy_eV_per_atom": -1.259, "structure_is_from": "the Materials Project"}], "energy_above_that_mixture_meV_per_atom": 74}, "structure": {"cell": {"a": 9.426, "b": 12.776, "c": 10.286, "beta": 112.99}, "sites": [["K", "4e", 0, 0.3592, 0.25], ["Pb", "4a", 0, 0, 0], ["Mn", "4e", 0, 0.6831, 0.25], ["Br", "4e", 0, 0.1083, 0.25], ["Br", "8f", 0.1382, 0.2083, 0.6337], ["Br", "8f", 0.1693, 0.4333, 0.9499]], "relaxed_in": "r²SCAN+U+rVV10 (U = 1.7 eV on Mn)", "before_relaxation": {"source": "a calculated one from the Alexandria database", "space_group": "C2/c", "cell": {"a": 9.702, "b": 12.912, "c": 10.738, "beta": 113.78}, "sites": [["K", "4e", 0, 0.3517, 0.25], ["Pb", "4a", 0, 0, 0], ["Mn", "4e", 0, 0.6833, 0.25], ["Br", "4e", 0, 0.0994, 0.25], ["Br", "8f", 0.1294, 0.2097, 0.6346], ["Br", "8f", 0.1695, 0.4354, 0.9343]]}}, "notes_on_the_results": {"notes": ["Through its 6 Br, Pb shares corners with 2 Pb (Pb–Br–Pb 123°) and 4 Mn. Through its 4 Br, Mn shares corners with 4 Pb. That count leaves out K.", "Occupations of the d shells' natural orbitals, out of 1 for each spin, with U = 1.7 eV on Mn: Mn, majority 1.00 × 3, 0.99 × 2 and minority 0.08, 0.07, 0.06, 0.04, 0.03.", "The band gap is indirect, from the zone-boundary point k = (0, 1, 0) to Γ. The least direct gap lies at Γ. Here k is in the reciprocal axes of the conventional cell."]}, "run_times": {"relaxation_and_ground_state": ["The learned potential PET-OMat, first guess at the structure, which DFT may not use (16 atoms): 9 s on 4 vCPUs (Intel Xeon).", "r²SCAN+U+rVV10 single point, 9 runs (spin-polarised): from 5 s (16 atoms, 18 k-points) to 20 s (32 atoms, 9 k-points, light settings) on 16 vCPUs, summing to 1.7 min.", "r²SCAN+U+rVV10 single point, 4 runs (16 atoms, 16 k-points, spin-polarised, light settings): 19 to 27 s each on 4 vCPUs (Intel Xeon), summing to 88 s.", "r²SCAN+U+rVV10 relaxation, 3 runs (16 atoms, spin-polarised): from 12 s to 39 s (both of those: 84 k-points, 2 steps) on 16 vCPUs, summing to 72 s.", "r²SCAN+U+rVV10 single point with band energies, 4 runs (16 atoms, spin-polarised): from 25 s (16 k-points, bands at 11 k-points) to 80 s (84 k-points, bands at 55 k-points) on 16 vCPUs (Intel Xeon), summing to 3.1 min.", "r²SCAN+U+rVV10+SOC single point with band energies, 2 runs (16 atoms, 16 k-points): 28 s (with a search for the band edges over many further k-points) and 36 s (bands at 11 k-points) on 16 vCPUs.", "Together these used 2.0 vCPU-hours."]}}